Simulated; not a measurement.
{"material": "amorphous SiO₂/largely crystalline HfO₂ with an oxide layer of 75% Gd and 25% Li", "family": "dipole layers between amorphous silica and largely crystalline hafnia", "design": {"dopant": "Gd", "codopant": "Li", "share": 25}, "added_cations_1e14_per_cm2": {"Gd": 5.44, "Li": 1.81}, "method": "Learned potentials made this structure. NEP89 quenched the two films, and PET-MAD relaxed them, and then, with every mass set to 25 u, melted the middle of the stack at 5000 K, held it at 3200 K for 4.5 ps, cooled it to 1400 K in 9 ps and then to 100 K, and relaxed it. r²SCAN in VASP at 420 eV (PAW, Γ point, dipole correction) then relaxed it for up to 12 steps, towards 0.12 eV/Å. Atoms tagged 0 stayed where the potentials put them, and those tagged 2 moved as one body. A threshold shift is the vacuum step of a blank, which is the same stack with a layer of HfO₂, less this stack's. The learned potential is poor for open 4f shells, so it melted Y in place of Gd, and only the DFT relaxation tells the two apart. There Gd is trivalent, with its 4f electrons held in the core, so their levels are left out of the gap. Our DFT code has no PAW file of Eu, Gd or Yb with 4f in the core, so VASP calculated these cells. The undoped ones are our DFT code's.", "check_against_measurements": "This method missed its check: for six elements, differences between mean shifts were 0.32 V off, where 0.25 was allowed and predicting no change gives 0.44. That supports a large change's direction, and not its size. The other quantities are unchecked. Measured with Gd alone, in other stacks: about −0.35 V from a cap of unknown dose, though +0.11 V without the gate's silicon overlayer (Caraveo-Frescas et al., Applied Physics Letters, 2012). No measured shift was compared for Li.", "limits": "There is no silicon channel, gate metal or fixed charge, and the layer was put at the interface by hand. The potentials have no explicit long-range electrostatics. PET-MAD's energies favour large dipoles more than r²SCAN's do, so it probably exaggerates differences between layers. The slab's free faces can set its gap. The melt's height is fixed by an assumed volume for each oxide, which the added thickness mostly repeats.", "note": "This is one small glass. Its step scatters from glass to glass by 0.6 to 1.2 V, depending on the layer, so only the mean of many is a prediction. A state's shares are of its weight inside VASP's PAW spheres, and another division would give other shares.", "zero_of_the_shifts": "The blank only adds HfO₂ to HfO₂, which should shift nothing, yet its vacuum step lies 0.26 ± 0.05 V from that of the stack with no layer, for an unknown cause. So the zero of these shifts is unsure by about that much, and those from the blank were mostly more negative than the measured ones.", "threshold_shift_of_all_cells_V": {"mean": -0.629, "standard_error": 0.085, "cells": 126, "mean_from_the_stack_with_no_layer": -0.366}, "r2SCAN": {"vacuum_step_hafnia_less_silica_eV": -0.8, "slab_gap_eV": 4.399, "highest_filled_state_shares": {"O": 0.94, "Si": 0.0, "Hf": 0.06, "Gd": 0.0, "Li": 0.0}, "lowest_empty_state_shares": {"O": 0.19, "Si": 0.02, "Hf": 0.57, "Gd": 0.22, "Li": 0.0}, "threshold_shift_V": -0.227, "largest_force_left_eV_per_angstrom": 0.963, "dopants": {"Gd": {"effective_coordination_number": 5.43, "oxygen_bond_angstrom": 2.301, "share_of_its_oxygens_on_Si": 0.5, "share_of_its_oxygens_on_Hf": 0.67}, "Li": {"effective_coordination_number": 3.58, "oxygen_bond_angstrom": 2.011, "share_of_its_oxygens_on_Si": 0.5, "share_of_its_oxygens_on_Hf": 0.62}}, "Si_O_Si_bridges": 40, "oxygens_on_one_Si": 16, "O_O_bonds": 0}, "structure_from_the_learned_potentials": {"cell_angstrom": [10.5, 10.5, 29.0], "elements": "O Si O Si O O O O O O Si O Si O O O O Si O Si O O O Si O O Si O O O O Si Si Si O O Si O Si O O O O O O O Si Si Si O Si O Si Si O Si O O O O Si O Si Si O O O O O O Si O O Hf O O O O O O O Hf O O Hf O O Hf Hf Hf Hf O O O O O Hf O O O O O Hf O Hf Hf Hf O Hf O Hf Hf O O O Hf O Hf Hf O O O O Hf O O O O O O Hf O O Hf O O Hf O O Hf Hf O O O O O O Gd Gd O O O Li Gd Gd O Gd O O O Li Gd", "tags": "100011000101101101011011100110011111000111001110001001111000010000000100112112122211122211122211212112212121122112112112212212222112221121122211111111111111111111", "positions_angstrom": [[9.294, 5.473, 10.638], [8.499, 0.38, 6.698], [6.005, 5.307, 8.291], [9.253, 5.872, 7.233], [8.632, 1.471, 10.913], [7.004, 3.485, 10.067], [2.183, 1.842, 8.479], [8.112, 10.235, 8.142], [0.698, 2.908, 6.559], [6.294, 9.014, 9.66], [9.8, 2.844, 7.406], [8.229, 7.831, 10.852], [10.052, 1.983, 10.367], [5.594, 0.103, 7.672], [3.727, 4.581, 12.764], [6.428, 1.997, 12.358], [1.512, 9.627, 8.148], [6.724, 8.394, 11.116], [10.091, 1.973, 8.742], [9.346, 6.969, 10.114], [4.536, 4.306, 10.164], [7.318, 10.379, 5.686], [6.347, 1.018, 9.963], [3.297, 4.337, 11.21], [10.383, 3.314, 11.199], [7.854, 5.862, 6.401], [1.434, 7.113, 6.384], [4.254, 8.278, 15.006], [2.728, 8.192, 10.108], [1.994, 0.681, 6.119], [9.397, 4.352, 7.772], [1.86, 7.123, 11.027], [5.773, 1.277, 15.946], [1.692, 6.348, 16.506], [8.145, 4.064, 12.524], [3.264, 0.445, 10.812], [5.011, 2.874, 6.484], [5.503, 6.865, 6.183], [4.252, 7.87, 6.191], [6.816, 9.605, 12.209], [2.329, 5.606, 10.814], [0.848, 1.018, 10.637], [9.069, 6.907, 8.497], [4.816, 9.271, 5.475], [0.339, 7.504, 10.576], [3.127, 5.867, 15.914], [9.522, 4.512, 11.897], [2.5, 8.381, 8.539], [2.096, 2.129, 6.875], [8.59, 2.023, 6.676], [2.368, 1.553, 10.096], [5.71, 4.23, 5.902], [5.738, 3.947, 9.167], [9.884, 5.31, 14.673], [8.843, 9.165, 14.901], [7.122, 2.106, 10.925], [5.856, 2.977, 15.972], [1.685, 7.072, 8.004], [0.053, 6.23, 6.266], [9.991, 10.393, 6.392], [1.025, 9.971, 6.618], [1.567, 0.318, 14.198], [6.66, 10.376, 8.854], [6.28, 5.552, 6.69], [3.852, 8.416, 7.658], [5.303, 1.534, 5.601], [3.381, 3.003, 6.449], [5.571, 2.79, 8.028], [1.128, 8.597, 5.789], [8.521, 6.145, 14.879], [5.718, 0.02, 6.049], [2.946, 6.941, 5.698], [4.694, 5.116, 19.874], [0.366, 1.804, 14.883], [6.294, 9.148, 21.705], [9.714, 3.226, 18.335], [7.509, 7.961, 19.562], [6.291, 3.901, 21.706], [9.088, 6.17, 17.642], [8.044, 3.575, 23.517], [8.044, 8.827, 23.518], [4.542, 5.016, 22.0], [1.246, 5.326, 17.673], [1.496, 2.373, 19.086], [8.632, 7.725, 16.168], [9.792, 9.15, 21.702], [1.05, 1.133, 23.465], [8.042, 10.264, 21.992], [4.948, 3.864, 18.365], [2.917, 1.045, 19.417], [8.204, 4.416, 18.164], [9.796, 1.175, 21.511], [4.544, 1.133, 23.464], [2.79, 3.902, 21.707], [1.718, 3.222, 15.291], [10.411, 5.158, 13.121], [4.544, 10.263, 21.993], [4.356, 7.566, 18.488], [1.041, 3.573, 23.525], [1.26, 10.247, 19.853], [9.896, 9.795, 12.386], [6.293, 6.426, 21.515], [2.792, 7.679, 23.096], [8.031, 5.353, 19.861], [2.792, 2.426, 23.092], [5.052, 6.972, 16.286], [9.793, 2.429, 23.093], [0.902, 7.515, 19.528], [1.21, 3.366, 17.38], [1.038, 8.826, 23.519], [1.043, 5.014, 21.999], [9.416, 7.287, 19.292], [4.6, 10.302, 19.9], [2.795, 1.179, 21.504], [9.197, 1.604, 13.834], [2.457, 8.461, 18.893], [4.538, 3.573, 23.52], [5.981, 6.731, 19.433], [8.326, 10.279, 13.401], [9.796, 3.898, 21.706], [8.036, 1.136, 23.462], [9.366, 8.741, 17.863], [1.049, 6.386, 23.468], [1.042, 10.266, 21.991], [8.013, 0.272, 19.67], [2.797, 6.429, 21.512], [2.791, 9.154, 21.71], [9.792, 6.425, 21.515], [8.045, 6.385, 23.47], [0.504, 6.321, 15.386], [6.198, 1.094, 19.369], [6.291, 1.176, 21.506], [4.544, 8.823, 23.518], [6.294, 7.677, 23.097], [4.491, 2.323, 19.529], [0.307, 1.411, 16.785], [9.793, 7.681, 23.094], [5.362, 5.686, 14.835], [6.814, 2.976, 18.673], [6.291, 2.428, 23.09], [8.045, 5.015, 21.997], [4.543, 6.383, 23.474], [6.752, 7.965, 16.676], [6.045, 0.605, 17.418], [2.831, 10.228, 17.86], [2.241, 7.707, 12.496], [5.657, 7.333, 11.674], [7.489, 2.973, 14.165], [2.931, 9.896, 15.709], [9.621, 3.828, 15.355], [4.243, 1.07, 15.435], [6.156, 5.504, 17.748], [7.538, 9.317, 18.221], [1.415, 9.888, 12.151], [4.318, 6.812, 13.184], [1.95, 7.906, 16.982], [3.843, 3.83, 15.063], [3.333, 3.476, 17.297], [6.903, 0.864, 14.876], [2.545, 2.958, 10.894], [5.17, 0.459, 11.542], [10.036, 1.011, 19.004]]}, "structure_after_r2SCAN": {"cell_angstrom": [10.5, 10.5, 29.0], "elements": "O Si O Si O O O O O O Si O Si O O O O Si O Si O O O Si O O Si O O O O Si Si Si O O Si O Si O O O O O O O Si Si Si O Si O Si Si O Si O O O O Si O Si Si O O O O O O Si O O Hf O O O O O O O Hf O O Hf O O Hf Hf Hf Hf O O O O O Hf O O O O O Hf O Hf Hf Hf O Hf O Hf Hf O O O Hf O Hf Hf O O O O Hf O O O O O O Hf O O Hf O O Hf O O Hf Hf O O O O O O Gd Gd O O O Li Gd Gd O Gd O O O Li Gd", "tags": "100011000101101101011011100110011111000111001110001001111000010000000100112112122211122211122211212112212121122112112112212212222112221121122211111111111111111111", "positions_angstrom": [[9.389, 5.49, 10.673], [8.499, 0.38, 6.698], [6.005, 5.307, 8.291], [9.253, 5.872, 7.233], [8.617, 1.444, 10.928], [7.012, 3.487, 10.037], [2.183, 1.842, 8.479], [8.112, 10.235, 8.142], [0.698, 2.908, 6.559], [6.325, 9.004, 9.638], [9.8, 2.844, 7.406], [8.334, 7.9, 10.808], [10.046, 1.902, 10.354], [5.594, 0.103, 7.672], [3.641, 4.441, 12.667], [6.345, 1.995, 12.313], [1.512, 9.627, 8.148], [6.798, 8.366, 11.065], [10.091, 1.973, 8.742], [9.403, 6.965, 10.108], [4.494, 4.232, 10.127], [7.318, 10.379, 5.686], [6.356, 1.018, 9.957], [3.228, 4.187, 11.125], [10.411, 3.253, 11.125], [7.854, 5.862, 6.401], [1.434, 7.113, 6.384], [4.513, 7.862, 14.82], [2.748, 8.088, 10.092], [1.994, 0.681, 6.119], [9.397, 4.352, 7.772], [1.912, 6.939, 10.965], [5.68, 1.087, 15.698], [1.961, 5.903, 16.518], [8.123, 3.966, 12.362], [3.253, 0.255, 10.664], [5.011, 2.874, 6.484], [5.503, 6.865, 6.183], [4.252, 7.87, 6.191], [6.814, 9.525, 12.217], [2.248, 5.412, 10.622], [0.829, 0.905, 10.575], [9.069, 6.907, 8.497], [4.816, 9.271, 5.475], [0.399, 7.507, 10.618], [3.463, 5.366, 16.077], [9.541, 4.42, 11.854], [2.5, 8.381, 8.539], [2.096, 2.129, 6.875], [8.59, 2.023, 6.676], [2.355, 1.413, 10.044], [5.71, 4.23, 5.902], [5.738, 3.947, 9.167], [9.98, 5.306, 14.648], [8.928, 9.363, 14.951], [7.118, 2.124, 10.921], [5.678, 2.774, 15.841], [1.685, 7.072, 8.004], [0.053, 6.23, 6.266], [9.991, 10.393, 6.392], [1.025, 9.971, 6.618], [1.784, -0.079, 13.947], [6.66, 10.376, 8.854], [6.28, 5.552, 6.69], [3.852, 8.416, 7.658], [5.303, 1.534, 5.601], [3.381, 3.003, 6.449], [5.571, 2.79, 8.028], [1.128, 8.597, 5.789], [8.938, 6.508, 14.622], [5.718, 0.02, 6.049], [2.946, 6.941, 5.698], [4.936, 4.762, 19.464], [0.484, 1.248, 14.63], [6.463, 8.748, 21.298], [9.744, 2.788, 17.925], [7.809, 7.569, 19.415], [6.46, 3.502, 21.3], [9.302, 6.052, 17.367], [8.213, 3.176, 23.11], [8.213, 8.427, 23.111], [4.711, 4.616, 21.593], [1.419, 4.868, 17.63], [1.424, 1.949, 18.947], [8.815, 7.788, 16.102], [9.961, 8.75, 21.295], [1.219, 0.733, 23.058], [8.211, 9.864, 21.585], [5.055, 3.508, 17.934], [3.078, 0.85, 18.995], [8.408, 4.141, 17.613], [9.965, 0.775, 21.104], [4.713, 0.733, 23.057], [2.959, 3.503, 21.3], [1.488, 2.927, 15.053], [10.433, 4.885, 13.145], [4.713, 9.863, 21.586], [4.66, 7.229, 18.214], [1.21, 3.173, 23.118], [1.529, 9.859, 19.504], [9.899, 9.956, 12.408], [6.462, 6.026, 21.108], [2.961, 7.279, 22.69], [8.196, 4.981, 19.435], [2.961, 2.026, 22.685], [5.3, 6.572, 16.128], [9.962, 2.029, 22.686], [1.171, 7.234, 19.266], [1.215, 2.914, 17.224], [1.207, 8.426, 23.112], [1.212, 4.614, 21.592], [9.692, 6.945, 19.107], [4.697, 9.999, 19.516], [2.964, 0.78, 21.098], [9.203, 1.64, 13.867], [2.768, 8.205, 18.748], [4.708, 3.174, 23.114], [6.316, 6.317, 19.087], [8.281, 10.329, 13.396], [9.965, 3.498, 21.299], [8.205, 0.736, 23.055], [9.606, 8.648, 17.807], [1.218, 5.986, 23.062], [1.21, 9.866, 21.585], [8.065, -0.094, 19.345], [2.966, 6.029, 21.106], [2.96, 8.754, 21.303], [9.961, 6.025, 21.108], [8.214, 5.985, 23.063], [0.897, 5.845, 15.287], [6.333, 0.86, 19.007], [6.46, 0.776, 21.099], [4.713, 8.423, 23.111], [6.463, 7.277, 22.69], [4.686, 2.074, 19.262], [0.505, 0.914, 16.516], [9.962, 7.282, 22.687], [5.573, 5.289, 14.604], [6.951, 2.681, 18.215], [6.46, 2.028, 22.683], [8.214, 4.615, 21.59], [4.712, 5.983, 23.067], [6.935, 7.698, 16.598], [5.927, 0.335, 17.11], [2.984, 9.913, 17.551], [2.36, 7.428, 12.44], [5.813, 7.18, 11.478], [7.425, 3.062, 14.132], [3.114, 9.435, 15.459], [9.129, 4.098, 15.476], [4.222, 0.832, 15.039], [6.388, 5.122, 17.342], [7.665, 8.941, 18.236], [1.405, 9.599, 11.928], [4.54, 6.55, 13.023], [2.232, 7.487, 16.846], [3.709, 3.449, 14.813], [3.302, 2.707, 17.139], [6.896, 0.852, 14.688], [2.555, 2.761, 10.923], [5.157, 0.43, 11.505], [10.161, 0.374, 18.606]]}, "run_times": ["melt and quench of 2 cells with the learned potential PET-MAD, 64 runs (162 atoms): 2,185 to 7,418 s each on 4 vCPUs (AMD EPYC, Intel Xeon).", "r²SCAN relaxation in VASP, 126 runs (162 atoms): 1,263 to 5,955 s each on 16 vCPUs (AMD EPYC, Intel Xeon).", "HSE06 single point in VASP, 4 runs (162 atoms): 1,555 to 2,656 s each on 16 vCPUs (AMD EPYC)."]}